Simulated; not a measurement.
{"formula": "Ca2RuZnN", "space_group": "P4/mmm", "property": "electric field gradients and quadrupole couplings", "method": {"name": "r²SCAN", "program": "dft", "known_error": "In our tests on 74 crystals, 83 quadrupole couplings of various elements lay typically 10% from the measured ones, and within 25% four times in five, though small ones can be far off."}, "notes": ["The gradients are for atoms at rest. Vzz is the tensor's principal value of largest size. A coupling is the size of eQVzz/h, for the isotope's tabulated quadrupole moment Q (Stone, IAEA, INDC(NDS)-0833, 2021)."], "caution": "Some of these results are doubtful; see the notes after them.", "values": {"sites": {"Ca": {"Vzz_1e21_V_per_m2": -4.32, "asymmetry": 0.64, "isotope": "43Ca", "quadrupole_coupling_size_MHz": 4.26, "highest_NQR_line_MHz": 0.874}, "Ru": {"Vzz_1e21_V_per_m2": -19.9, "asymmetry": 0.0, "isotope": "101Ru", "quadrupole_coupling_size_MHz": 222, "highest_NQR_line_MHz": 66.5}, "Zn": {"Vzz_1e21_V_per_m2": -3.01, "asymmetry": 0.0, "isotope": "67Zn", "quadrupole_coupling_size_MHz": 8.87, "highest_NQR_line_MHz": 2.66}, "N": {"Vzz_1e21_V_per_m2": -4.73, "asymmetry": 0.0, "Vzz_axis": "along c (towards a neighbouring Ru)", "isotope": "14N", "quadrupole_coupling_size_MHz": 2.34, "highest_NQR_line_MHz": 1.75}}}, "structure": {"cell": {"a": 4.968, "c": 3.796}, "sites": [["Ca", "2e", 0, 0.5, 0.5], ["Ru", "1a", 0, 0, 0], ["Zn", "1c", 0.5, 0.5, 0], ["N", "1b", 0, 0, 0.5]], "relaxed_in": "r²SCAN", "starting_structure": "a calculated one from the Alexandria database"}, "ground_state": {"method": "r²SCAN", "program": "dft", "energy_above_hull_meV_per_atom": 86, "magnetic_order": "none"}, "notes_on_the_results": {"notes": ["By Löwdin's projections, N's p orbital along the axis of Vzz holds 1.46 electrons, and the two across it 1.35 each on average. These counts move charge from anions to cations, so they compare only between sites with like neighbours, and to about 0.03 electron. In our tests an imbalance of under 0.2 electron followed the gradient poorly.", "At Ca, Ru and Zn, a coarser mesh of k-points may change the gradient by up to a quarter, or by 0.04 × 10²¹ V/m² where it is small."]}, "run_times": {"this_property": ["r²SCAN single point with electric field gradients, 2 runs (5 atoms): 15 s (1,944 k-points) and 35 s (4,312 k-points) on 4 vCPUs (AMD EPYC).", "r²SCAN single point (5 atoms, 882 k-points): 11 s on 4 vCPUs (AMD EPYC).", "Together these used 4.1 vCPU-minutes."]}}